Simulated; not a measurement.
{"formula": "SrBi2Nb2O9", "space_group": "Cmc2_1", "property": "a first look at the phonon spectrum and its stability", "method": {"name": "harmonic phonons in a learned potential, starting from the crystal as relaxed in r²SCAN", "program": "the learned potential PET-MAD", "settings": {"potential": "PET-MAD"}, "run_in": "PET-MAD", "by_quantity": ["standard entropy: PET-MAD, harmonic, on a structure that the potential relaxed and DFT didn't, at 298 K", "heat capacity: PET-MAD, harmonic, at constant volume, on a structure that the potential relaxed and DFT didn't, at 298 K", "highest phonon at Γ without LO–TO splitting: PET-MAD, harmonic, on a structure that the potential relaxed and DFT didn't"], "in_general": "The potential, and not DFT, relaxes the crystal. Force constants come from moving each atom in a supercell. A potential has no electric fields or spins, so the LO–TO splitting is missing. In PET-MAD, 14 of 217 non-magnetic crystals known at room temperature have imaginary modes, and nine in ten of the stable ones' entropies lie within 8% of measured ones (CRC Handbook; Robie and Hemingway, 1995). The potential gives the forces, and no DFT is run. Our own scripts relax the crystal, and find the force constants and frequencies at the calculated wavevectors. phonopy interpolates, and the scripts sum over its modes."}, "notes": ["Harmonic phonons in the learned potential PET-MAD, which learned r²SCAN, from moving each atom in a supercell at least 11 Å across. The potential itself relaxed the crystal, to 13.86 Å³ per atom, and every value here is for that structure, which DFT didn't relax. The potential has no electric fields, so a polar insulator's LO–TO splitting is missing, and the top of its spectrum may be too low.", "Dispersion: every mode's frequency in cm⁻¹ along three lines from Γ, in the reciprocal axes of the conventional cell, up to the wave that doubles the primitive cell. A point with * is interpolated."], "values": {"has_no_imaginary_phonon_by_a_learned_potential": true, "lowest_optical_phonon_at_Γ_(negative_if_imaginary)_by_a_learned_potential_in_cm⁻¹": 40, "highest_phonon_at_Γ_without_the_LO_shift_by_a_learned_potential_in_cm⁻¹": 847, "lowest_phonon_among_the_waves_that_double_the_cell_(negative_if_imaginary)_by_a_learned_potential_in_cm⁻¹": 29, "most_imaginary_phonon_(negative_or_0_if_there_is_none)_by_a_learned_potential_in_cm⁻¹": 0, "top_of_the_phonon_spectrum_by_a_learned_potential_in_cm⁻¹": 855, "mean_phonon_frequency_by_a_learned_potential_in_cm⁻¹": 305, "ratio_of_the_lowest_phonon_gap's_upper_edge_to_its_lower_(1_if_there_is_no_gap)_by_a_learned_potential": 1.09, "zero-point_energy_by_a_learned_potential_in_meV_per_atom": 56.8, "vibrational_entropy_at_298_K_by_a_learned_potential_in_J/(K·mol_of_atoms)": 24.2, "harmonic_heat_capacity_at_298_K_by_a_learned_potential_in_J/(K·mol_of_atoms)": 20.2}, "structure": {"cell": {"a": 24.981, "b": 5.573, "c": 5.591}, "sites": [["Sr", "4a", 0, 0.25, 0], ["Bi", "8b", 0.1998, 0.2188, 0.078], ["Nb", "8b", 0.0835, 0.2504, 0.4966], ["O", "4a", 0, 0.297, 0.4636], ["O", "8b", 0.0675, 0.0188, 0.7378], ["O", "8b", 0.0847, 0.4754, 0.1987], ["O", "8b", 0.1567, 0.1833, 0.4613], ["O", "8b", 0.2501, 0.479, 0.2829]], "relaxed_in": "r²SCAN", "starting_structure": "a calculated one from the Materials Project"}, "notes_on_the_results": {"notes": ["Stability: no mode is imaginary at the wavevectors that were calculated. Between them the interpolation dips to 52i cm⁻¹ in a few modes, which is probably its own error.", "At Γ the optical modes are at 40, 45, 49, 53, 72, 75, 78, 78, 86, 92, 98, 105, 118, 119, 127, 135, 137, 138, 142, 148, 150, 151, 153, 161, 164, 176, 178, 192, 201, 203, 220, 220, 222, 227, 235, 235, 245, 247, 255, 256, 265, 266, 269, 295, 295, 297, 300, 317, 317, 320, 325, 341, 350, 354, 359, 395, 409, 414, 415, 420, 431, 432, 437, 441, 443, 474, 503, 530, 540, 549, 550, 568, 605, 619, 619, 622, 622, 720, 773, 846 and 847 cm⁻¹. The whole spectrum's top is 855 cm⁻¹.", "On the zone's boundary, where a wave doubles the cell, the lowest mode at each point is 29 cm⁻¹ at q = (1, 0, 0), 37 cm⁻¹ at q = (1/2, 1/2, 0), 39 cm⁻¹ at q = (0, 0, 1/2), 46 cm⁻¹ at q = (1/2, 1/2, 1/2) and 48 cm⁻¹ at q = (1, 0, 1/2). The softest has 93% of its kinetic energy on Bi, and moves the atoms mostly along b. Bi moves furthest. Here q is in the reciprocal axes of the conventional cell.", "Branches, with each element's share of their kinetic energy: 80 from 0 to 662 cm⁻¹ (63% O, 15% Bi, 15% Nb); 4 from 720 to 855 cm⁻¹ (96% O). The gap between them is 58 cm⁻¹ wide, and the frequency of its upper edge is 1.09 times that of its lower edge.", "The mean frequency is 305 cm⁻¹. By element it is 143 for Sr, 96 for Bi, 246 for Nb and 383 for O. At 298 K the root-mean-square displacement along one axis, averaged over all directions, is 0.100 Å for Sr, 0.151 Å for Bi, 0.101 Å for Nb and 0.132 Å for O. No displacement here counts as a value, and each may be far off, since they rest on the longest waves, which the interpolation makes too soft.", "The zero-point energy is 56.8 meV per atom, and the vibrational free energy, with it, is 20 meV per atom at 298 K, −82 at 600 K and −274 at 1000 K. At 298 K the entropy is 24.2 and the heat capacity at constant volume 20.2 J/(K·mol of atoms), which is 81% of 3R. These leave out anharmonicity, thermal expansion and any part of the electrons or spins.", "Along (ζ, 0, 0), ζ = 0: 0 (×3), 40, 45, 49, 53, 72, 75, 78, 78, 86, 92, 98, 105, 118, 119, 127, 135, 137, 138, 142, 148, 150, 151, 153, 161, 164, 176, 178, 192, 201, 203, 220, 220, 222, 227, 235, 235, 245, 247, 255, 256, 265, 266, 269, 295, 295, 297, 300, 317, 317, 320, 325, 341, 350, 354, 359, 395, 409, 414, 415, 420, 431, 432, 437, 441, 443, 474, 503, 530, 540, 549, 550, 568, 605, 619, 619, 622, 622, 720, 773, 846, 847; ζ = 1/2*: 17, 19, 28, 44, 48, 58, 67, 73, 73, 78, 81, 85, 94, 99, 104, 117, 123, 128, 135, 136, 138, 140, 145, 152, 159, 161, 164, 169, 176, 179, 191, 202, 206, 219, 222, 224, 228, 234, 239, 244, 245, 255, 257, 268, 268, 272, 294, 296, 300, 301, 317, 319, 320, 335, 347, 355, 359, 380, 396, 409, 413, 416, 420, 426, 432, 435, 440, 446, 504, 515, 531, 538, 550, 551, 568, 606, 619, 620, 622, 626, 724, 778, 846, 847; ζ = 1: 29, 30, 35, 41, 51, 59, 65, 68, 76, 78, 82, 84, 96, 100, 103, 116, 126, 130, 131, 135, 138, 139, 148, 152, 161, 163, 167, 171, 176, 179, 190, 203, 211, 218, 224, 224, 225, 233, 240, 242, 245, 256, 257, 267, 269, 274, 293, 298, 301, 302, 316, 321, 324, 328, 349, 356, 359, 395, 408, 409, 414, 414, 420, 422, 432, 435, 440, 448, 506, 532, 535, 550, 551, 567, 580, 606, 620, 621, 621, 643, 737, 758, 846, 847.", "Along (0, ζ, 0), ζ = 0: as above; ζ = 1/2*: 22, 45, 48, 58, 66, 67, 77, 82, 89, 93, 98, 106, 109, 110, 116, 123, 127, 130, 134, 143, 145, 153, 161, 165, 168, 172, 175, 182, 182, 192, 205, 213, 213, 215, 222, 231, 234, 241, 256, 258, 264, 266, 270, 275, 280, 288, 295, 301, 302, 313, 322, 331, 338, 347, 350, 353, 366, 368, 376, 378, 379, 394, 432, 442, 449, 451, 458, 462, 476, 489, 520, 522, 583, 588, 598, 606, 607, 616, 658, 661, 788, 799, 804, 817; ζ = 1: 29, 30, 35, 41, 51, 59, 65, 68, 76, 78, 82, 84, 96, 100, 103, 116, 126, 130, 131, 135, 138, 139, 148, 152, 161, 163, 167, 171, 176, 179, 190, 203, 211, 218, 224, 224, 225, 233, 240, 242, 245, 256, 257, 267, 269, 274, 293, 298, 301, 302, 316, 321, 324, 328, 349, 356, 359, 395, 408, 409, 414, 414, 420, 422, 432, 435, 440, 448, 506, 532, 535, 550, 551, 567, 580, 606, 620, 621, 621, 643, 737, 758, 846, 847.", "Along (0, 0, ζ), ζ = 0: as above; ζ = 1/4*: 11, 32, 33, 45, 62, 62, 72, 75, 80, 83, 92, 99, 109, 115, 116, 118, 126, 127, 131, 139, 143, 150, 150, 154, 160, 160, 166, 172, 175, 186, 187, 197, 204, 214, 216, 220, 231, 245, 247, 249, 267, 267, 274, 276, 283, 286, 299, 299, 304, 310, 317, 330, 330, 335, 345, 350, 350, 370, 403 (×2), 404, 409, 415, 424, 432, 438, 445, 451, 472, 496, 531, 542, 545, 559, 604, 605, 623, 626, 628, 628, 731, 755, 838, 851; ζ = 1/2: 39 (×2), 51 (×2), 74 (×2), 76 (×2), 92 (×2), 103 (×2), 113 (×2), 116 (×2), 129 (×2), 137 (×2), 155 (×2), 160 (×2), 176 (×2), 178 (×2), 184 (×2), 188 (×2), 207 (×2), 223 (×2), 239 (×2), 242 (×2), 259 (×2), 279 (×2), 289 (×2), 297 (×2), 318 (×2), 323 (×2), 347 (×2), 371 (×2), 376 (×2), 390 (×2), 411 (×2), 417 (×2), 442 (×2), 462 (×2), 468 (×2), 521 (×2), 575 (×2), 587 (×2), 633 (×2), 644 (×2), 790 (×2), 807 (×2)."], "on_the_method": {"caveats": ["Stability: no mode is imaginary at the wavevectors that were calculated. Between them the interpolation dips to 52i cm⁻¹ in a few modes, which is probably its own error."]}}, "run_times": {"this_calculation": ["The learned potential PET-MAD, relaxation, and finite-displacement phonons in a supercell (224 atoms, 168 displacements): 3.2 min on 4 vCPUs (AMD EPYC).", "phonopy, phonon spectrum and thermal properties from given force constants (28 atoms): 3 s on 4 vCPUs (AMD EPYC).", "phonopy, phonon dispersion from given force constants (28 atoms): 2 s on 4 vCPUs (AMD EPYC).", "Together these used 13 vCPU-minutes."]}}